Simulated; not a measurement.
{"formula": "Ba3AuIn3", "space_group": "C2/m", "property": "relaxed structure and formation energy", "method": {"name": "r²SCAN", "program": "dft", "known_error": "On alloys and other crystals with few anions or none in our tests, it missed measured formation enthalpies by 0.05 eV per atom and volumes by 1.5% on average. Its competing phases and elements may have used any of our builds. Put on one zero, their energies agreed within 0.13 meV per atom in nine of ten, but about one magnetic run in fifty ended in another state."}, "notes": ["The values with spin–orbit coupling rest on a further run, with no atom moved. All the others leave it out.", "The hull is built from a list of measured and predicted phases of these elements, in the same method. Most of those were relaxed by a learned potential and then loosely by DFT, which in a few left the potential's cell as it was.", "In our tests the cohesive energies of 22 transition metals missed by 0.4 eV per atom on average, and a compound carries its elements' errors in proportion.", "The states at the Fermi level are averaged over about 0.1 eV.", "A label such as Ba1 counts that element's sites, in the structure's order.", "The formation energy is relative to bcc Ba, fcc Au and tetragonal In.", "Our list of phases has no other structure of this formula, so none was compared."], "values": {"formation_energy_eV_per_atom": -0.597, "energy_above_hull_meV_per_atom": 74, "cohesive_energy_eV_per_atom": 2.99, "band_gap_eV": 0.0, "states_at_fermi_level_per_eV_per_atom": 0.65, "unenhanced_sommerfeld_coefficient_mJ_per_K2_per_mol_of_atoms": 1.53, "density_g_per_cm3": 6.28, "volume_Å3_per_atom": 36.03, "magnetic_order": "none", "formation_energy_with_spin_orbit_eV_per_atom": -0.604, "band_gap_with_spin_orbit_eV": 0.0, "states_at_fermi_level_with_spin_orbit_per_eV_per_atom": 0.64, "dimensions_of_bonding": 3, "is_polar": false, "nearest_neighbours_Å": {"Au–In": 2.9, "In–In": 3.15, "Ba–Au": 3.37, "Ba–In": 3.59}, "neighbours": {"Ba1": "3 Au (2 at 3.37 and 1 at 4.17 Å), 7 In at 3.62 to 3.91 Å and 1 Ba at 3.94 Å", "Ba2": "7 In at 3.59 to 3.80 Å and 6 Ba (2 at 4.38, 2 at 4.44 and 2 at 4.49 Å)", "Ba3": "2 Au at 3.41 Å, 6 In at 3.60 to 3.85 Å and 7 Ba (2 at 4.44, 4 at 4.49 and 1 at 4.53 Å)", "Au": "4 In (2 at 2.90 and 2 at 2.93 Å) and 5 Ba (2 at 3.37, 2 at 3.41 and 1 at 4.17 Å)", "In1": "3 Au (2 at 2.90 and 1 at 2.93 Å), 2 In at 3.24 Å and 6 Ba at 3.74 to 3.91 Å", "In2": "2 In at 3.15 and 3.21 Å (111° apart) and 7 Ba at 3.61 to 3.80 Å", "In3": "1 Au at 2.93 Å, 1 In at 3.15 Å (Au–In–In 112°) and 7 Ba at 3.59 to 3.85 Å"}, "lowest_mixture_of_other_formulas": [{"formula": "BaIn2", "space_group": "Imma", "share_of_atoms": 0.429, "formation_energy_eV_per_atom": -0.655, "structure_is_from": "the Materials Project"}, {"formula": "BaAu", "space_group": "Pnma", "share_of_atoms": 0.286, "formation_energy_eV_per_atom": -0.789, "structure_is_from": "the Materials Project"}, {"formula": "BaIn", "space_group": "Cmcm", "share_of_atoms": 0.286, "formation_energy_eV_per_atom": -0.579, "structure_is_from": "the Materials Project"}], "energy_above_that_mixture_meV_per_atom": 74}, "structure": {"cell": {"a": 13.367, "b": 4.44, "c": 17.666, "beta": 105.76}, "sites": [["Ba", "4i", 0.0057, 0, 0.3896], ["Ba", "4i", 0.1204, 0, 0.9228], ["Ba", "4i", 0.2314, 0, 0.2393], ["Au", "4i", 0.3114, 0, 0.6259], ["In", "4i", 0.3072, 0, 0.4594], ["In", "4i", 0.4046, 0, 0.9219], ["In", "4i", 0.4837, 0, 0.7696]], "relaxed_in": "r²SCAN", "before_relaxation": {"source": "a calculated one from the Alexandria database", "space_group": "C2/m", "cell": {"a": 13.321, "b": 4.511, "c": 17.788, "beta": 105.91}, "sites": [["Ba", "4i", 0.0076, 0, 0.389], ["Ba", "4i", 0.1202, 0, 0.9229], ["Ba", "4i", 0.2332, 0, 0.239], ["Au", "4i", 0.3054, 0, 0.626], ["In", "4i", 0.3111, 0, 0.4601], ["In", "4i", 0.4028, 0, 0.9222], ["In", "4i", 0.4836, 0, 0.7696]]}}, "notes_on_the_results": {"notes": ["DFT reaches this structure both by itself and after a learned potential has taken the relaxation's first steps. No distortion of lower symmetry was looked for, except any that an order of spins or orbitals brings, so the crystal may be unstable against one.", "No lower state came from starting with parallel or opposed spins."]}, "run_times": {"relaxation_and_ground_state": ["The learned potential PET-MAD, first guess at the structure, which DFT may not use (14 atoms): 14 s on 4 vCPUs (Intel Xeon).", "r²SCAN single point, 2 runs (14 atoms, 25 k-points, spin-polarised): 34 to 38 s each on 4 vCPUs (AMD EPYC).", "r²SCAN single point, 10 runs (14 atoms, 80 k-points, light settings): from 9 s to 26 s (spin-polarised) on 16 vCPUs (AMD EPYC), summing to 3.0 min.", "r²SCAN relaxation, 3 runs (14 atoms): from 12 s (36 k-points, 4 steps) to 35 s (216 k-points, 4 steps) on 16 vCPUs (AMD EPYC), summing to 79 s.", "r²SCAN single point with band energies (14 atoms, 90 k-points, bands at 155 k-points): 35 s on 16 vCPUs (AMD EPYC).", "r²SCAN single point with density of states (14 atoms, 54 k-points, 432-point k-mesh for the density of states): 20 s on 16 vCPUs (AMD EPYC).", "r²SCAN+SOC single point with density of states (14 atoms, 54 k-points, 432-point k-mesh for the density of states): 56 s on 16 vCPUs (AMD EPYC).", "Together these used 1.7 vCPU-hours."]}}